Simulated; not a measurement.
{"formula": "K2TcBr2Cl4", "space_group": "C2/m", "property": "orbital make-up of the electronic states", "method": {"name": "r²SCAN+rVV10, with Löwdin's projections of the states", "program": "our DFT code", "known_error": "In our tests on 61 crystals, our DFT code and VASP agreed within 0.05 eV on a centre and 1 point on a share nine times in ten, but another choice of orbitals often changes a share by 10 to 60% of itself, and typically moves a centre by 0.1 eV, or by 0.3 for an early metal's d and 0.7 for a metal's p."}, "notes": ["Our DFT code projects the states on free atoms' orbitals, made orthogonal by Löwdin's method, and our own script averages over energy, so counts and shares are approximate.", "A shell's centre is the mean energy of the middle 80% of its filled states, over all its element's atoms, and its marks are the means around their 10% and 90% points. Its count includes its share of the bonds, so a formally empty shell has one too.", "Energies are from the valence-band top, and states are counted down to −12 eV, or −17 for K 3p, Br 4p and Cl 3p. A shell may have gaps between its marks, so its centre is a mean and needn't be a level. Weight in a distant band can pull a mark far out, and the centre too.", "The shares of the highest filled and the lowest empty state are means over any states that are degenerate with them. Those within 0.3 eV can differ, since a flatter band nearby can outweigh that state.", "The rest of the states lies in shells that aren't named, such as most elements' outer s, or in no orbital, as between the atoms. Most metals' empty p shells aren't projected on, so their neighbours' counts and shares take in part of that weight.", "These states are calculated without spin–orbit coupling, which would split Br 4p.", "The remaining notes are on the crystal's structure and ground state.", "Without a U, the gap in r²SCAN+rVV10 of a compound with moments on an open d shell can be several times too narrow.", "r²SCAN+rVV10 can choose the wrong magnetic order, or give one to a crystal that really has none."], "structure": {"cell": {"a": 12.215, "b": 6.951, "c": 7.034, "beta": 124.98}, "sites": [["K", "4i", 0.2491, 0, 0.7685], ["Tc", "2a", 0, 0, 0], ["Br", "4i", 0.2493, 0, 0.2958], ["Cl", "8j", 0.0228, 0.2394, 0.7871]], "relaxed_in": "r²SCAN+rVV10", "starting_structure": "a calculated one from the Alexandria database"}, "values": {"filled_shells": {"K 3p": {"electrons_per_atom": 6.0, "centre_eV": -12.05, "lower_mark_eV": -12.1, "upper_mark_eV": -12.0}, "Tc 4d": {"electrons_per_atom": 5.2, "centre_eV": -2.72, "lower_mark_eV": -4.1, "upper_mark_eV": -0.2}, "Br 4p": {"electrons_per_atom": 5.4, "centre_eV": -1.53, "lower_mark_eV": -3.5, "upper_mark_eV": -0.4}, "Cl 3p": {"electrons_per_atom": 5.5, "centre_eV": -2.13, "lower_mark_eV": -4.0, "upper_mark_eV": -0.6}}, "shares_within_0.3_eV_of_the_valence_band_top_percent": {"Tc 4d": 42, "Cl 3p": 28, "Br 4p": 28, "the rest": 2}, "shares_within_0.3_eV_of_the_conduction_band_bottom_percent": {"Tc 4d": 78, "Cl 3p": 13, "Br 4p": 7, "the rest": 3}, "shares_of_the_highest_filled_state_percent": {"Cl 3p": 51, "Tc 4d": 48, "Br 4p": 1, "the rest": 1}, "shares_of_the_lowest_empty_state_percent": {"Tc 4d": 81, "Cl 3p": 14, "the rest": 5}}, "ground_state": {"method": "r²SCAN+rVV10", "program": "our DFT code", "energy_above_hull_meV_per_atom": 4, "magnetic_order": "antiferromagnetic"}, "notes_on_the_results": {"notes": ["The highest energy at which K 3p holds most of the states is −11.98 eV, and the next band begins 7.45 eV above that."]}, "run_times": {"this_property": ["Our DFT code, r²SCAN+rVV10 single point with density of states (18 atoms, 48 k-points, 384-point k-mesh for the density of states, spin-polarised): 82 s on 16 vCPUs (Intel Xeon)."]}}